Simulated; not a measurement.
{"material": "amorphous La₅₂Al₂₁Lu₁₆Sc₁₁ oxide", "family": "amorphous high-κ oxides", "design": {"base": "La", "second": "Sc", "second_percent": 11, "third": "Lu", "third_percent": 16, "fourth": "Al", "fourth_percent": 21, "nitrogen": 0}, "nominal_atomic_percent": {"Al": 8.4, "La": 20.8, "Lu": 6.4, "O": 60.0, "Sc": 4.4}, "method": "One cell of this glass, which learned potentials quenched from the melt and DFT then relaxed. One cell's values scatter about the glass's. Springs kept the hot anions from pairing. So fast a quench leaves more disorder than a real glass has, and the composition may really crystallise or unmix. VASP then calculated the cells in r²SCAN+rVV10 at one k-point, without spin. A cell counts as relaxed if no force is over 0.15 eV/Å. A learned potential proposes how the ions follow a strain or a field, and directions in which it slides are pinned. That can leave one cell's modulus a fifth too high. The moduli are Voigt's averages, an upper bound. Neighbours are counted within 1.32 times the cation's usual distance to its three nearest anions, and their means are over the cations. The mean bond length averages each kind of bond's median. The formation energy is from the elements' crystals and molecules, whose runs had their own cutoff and k-meshes, with no correction. The electrons' responses are plain r²SCAN's. The spectrum is of independent electrons on a finer mesh, with the empty bands raised by HSE06's shift. Tauc's line is fitted where α is 30,000 to 200,000 per cm, and no gap is given where it ends well below the cells' lowest transitions. The index is at 633 nm, from ε∞ in a finite field, with that spectrum's dispersion.", "check_against_measurements": {"summary": "Against measurements on dense films and bulk glasses of oxides and oxynitrides, this method's mean error, and its root-mean-square error in a change, were: density 1% low and 5% (45 cases); Young's modulus 18% low and 21% (29 cases); index 1% high and 3% (34 cases); dielectric constant κ 3% low and 37% (76 cases); Tauc gap 13% low and 23% (31 cases, and 1 with no value). Over amorphous materials of all sorts, they were 1% high and 2% for 50 bond lengths, and 1% high and 13% for 53 coordination numbers. No formation energy or thermal conductivity was compared.", "properties": {"density": {"bar": "met", "least_change_taken_as_resolved": "12%"}, "Young's modulus": {"bar": "missed, with an error in a change of 21% (23% among films), against a bar of 11% and 64% for predicting no change", "least_change_taken_as_resolved": "26%"}, "refractive index": {"bar": "missed, with an error in a change of 4.1% among films, against a bar of 3.5% and 19% for predicting no change", "least_change_taken_as_resolved": "7%"}, "dielectric constant κ": {"bar": "missed, with an error in a change of 37% (45% among films), against a bar of 15% and 90% for predicting no change", "least_change_taken_as_resolved": "57%"}, "Tauc gap": {"bar": "missed, with an error in a change of 23%, against a bar of 9% and 39% for predicting no change", "least_change_taken_as_resolved": "26%"}, "mean bond length": {"bar": "missed, with an error in a change of 2.7% among films, against a bar of 2% and 22% for predicting no change", "least_change_taken_as_resolved": "4%"}, "mean coordination number": {"bar": "missed, with an error in a change of 13% (15% among films), against a bar of 10% and 69% for predicting no change", "least_change_taken_as_resolved": "17%"}}}, "known_limit": "In the comparison with measurements, five of nine films with much La or Zr had a calculated κ of 1.6 to 1.8 times the measured one, though two of LaLuO₃ had a third too little. So a rise in κ that comes from adding either may not be real.", "atoms_in_the_cell": {"Al": 9, "La": 20, "Lu": 7, "O": 60, "Sc": 4}, "density_g_per_cm3": 6.014, "youngs_modulus_gpa": 100.325, "mean_coordination": 5.875, "mean_bond_length_angstrom": 2.291, "formation_energy_ev_per_atom": -3.61, "static_dielectric_constant": 20.939, "refractive_index": 1.988, "tauc_gap_ev": 5.138, "bulk_modulus_gpa": 90.001, "shear_modulus_gpa": 38.169, "electronic_dielectric_constant": 3.84, "hse06_gap_between_levels_at_gamma_ev": 4.726, "failures": [], "structure_from_the_learned_potential": {"cubic_cell_side_angstrom": 11.424, "positions_angstrom": {"Al": [[4.837, 10.843, 5.965], [7.061, 6.667, 11.246], [6.146, 3.517, 7.002], [9.608, 9.137, 7.743], [9.989, 5.529, 0.437], [7.437, 10.961, 3.729], [3.57, 8.403, 11.157], [8.355, 3.967, 5.935], [10.883, 3.204, 10.042]], "La": [[1.255, 3.271, 1.908], [0.395, 0.447, 7.95], [1.565, 8.33, 6.372], [11.348, 8.896, 10.351], [9.395, 5.756, 8.615], [3.211, 5.151, 4.512], [7.122, 3.494, 10.784], [7.816, 0.368, 7.292], [4.615, 8.76, 3.164], [6.166, 11.297, 0.654], [8.582, 8.433, 2.07], [1.222, 7.484, 2.368], [11.373, 1.642, 4.741], [3.535, 2.577, 10.242], [4.864, 5.918, 8.449], [6.98, 5.119, 2.85], [4.821, 1.976, 3.59], [7.356, 7.504, 5.59], [6.666, 8.887, 9.056], [1.452, 5.725, 9.843]], "Lu": [[3.035, 2.451, 6.52], [10.198, 10.017, 4.851], [10.754, 11.048, 1.771], [3.493, 10.467, 8.947], [4.079, 5.439, 1.08], [10.245, 4.984, 3.903], [2.486, 11.272, 1.184]], "O": [[10.359, 1.625, 9.524], [1.632, 9.754, 8.357], [2.767, 4.614, 7.047], [2.494, 2.853, 4.295], [9.33, 0.224, 3.534], [4.12, 7.549, 1.17], [2.324, 9.538, 2.583], [7.788, 3.454, 1.474], [4.219, 8.149, 9.533], [8.223, 9.39, 4.35], [5.202, 10.664, 7.69], [1.056, 0.594, 2.829], [10.603, 2.936, 3.03], [9.336, 1.051, 0.849], [2.882, 1.927, 0.885], [9.951, 0.34, 6.308], [4.135, 11.375, 2.676], [0.838, 6.564, 7.745], [2.398, 7.347, 4.336], [6.386, 11.279, 5.196], [5.846, 7.55, 7.336], [3.606, 4.951, 10.477], [3.69, 0.684, 5.469], [9.87, 4.735, 6.286], [7.028, 5.037, 6.525], [6.927, 1.029, 2.748], [9.536, 4.181, 10.732], [0.919, 10.67, 5.391], [3.847, 10.241, 11.144], [11.254, 4.274, 8.685], [7.497, 11.305, 9.843], [2.822, 1.083, 8.51], [9.242, 7.935, 8.927], [1.88, 7.852, 11.191], [10.755, 9.141, 2.905], [5.481, 3.569, 8.612], [7.697, 2.643, 6.919], [5.781, 6.943, 3.991], [0.673, 10.867, 0.073], [8.349, 3.603, 4.234], [6.104, 5.385, 0.53], [8.723, 6.514, 3.805], [7.115, 6.038, 9.597], [3.808, 9.583, 5.267], [0.865, 2.47, 6.688], [8.491, 6.366, 0.812], [8.014, 9.501, 7.147], [10.923, 5.504, 1.902], [6.806, 8.374, 11.365], [10.165, 10.417, 8.835], [10.841, 6.503, 10.661], [6.704, 9.884, 2.425], [2.297, 5.344, 2.194], [4.987, 3.167, 5.774], [0.932, 3.504, 10.954], [4.769, 4.266, 2.803], [0.719, 5.098, 4.82], [10.592, 8.604, 6.412], [9.616, 9.789, 0.32], [5.545, 1.91, 11.209]], "Sc": [[0.639, 4.652, 6.783], [8.701, 2.084, 2.528], [9.356, 0.093, 10.507], [2.479, 10.913, 4.152]]}}, "structure_relaxed_by_dft": {"cubic_cell_side_angstrom": 11.414, "positions_angstrom": {"Al": [[4.835, 10.849, 5.953], [7.065, 6.652, 11.234], [6.128, 3.523, 6.98], [9.589, 9.107, 7.734], [9.98, 5.524, 0.44], [7.426, 10.965, 3.713], [3.571, 8.404, 11.141], [8.355, 3.945, 5.948], [10.901, 3.187, 10.034]], "La": [[1.258, 3.252, 1.91], [0.382, 0.446, 7.936], [1.548, 8.3, 6.358], [11.346, 8.885, 10.333], [9.389, 5.734, 8.605], [3.196, 5.131, 4.507], [7.137, 3.5, 10.785], [7.774, 0.355, 7.274], [4.596, 8.764, 3.177], [6.195, 11.278, 0.627], [8.565, 8.399, 2.095], [1.23, 7.467, 2.369], [11.386, 1.657, 4.744], [3.545, 2.579, 10.249], [4.837, 5.902, 8.431], [6.973, 5.114, 2.868], [4.8, 1.966, 3.563], [7.376, 7.5, 5.593], [6.661, 8.869, 9.046], [1.447, 5.722, 9.848]], "Lu": [[3.045, 2.462, 6.557], [10.186, 10.009, 4.85], [10.719, 11.038, 1.758], [3.497, 10.452, 8.914], [4.079, 5.454, 1.084], [10.235, 4.977, 3.899], [2.484, 11.271, 1.182]], "O": [[10.382, 1.604, 9.527], [1.623, 9.735, 8.329], [2.773, 4.653, 7.04], [2.433, 2.838, 4.301], [9.295, 0.219, 3.514], [4.108, 7.573, 1.181], [2.296, 9.541, 2.589], [7.824, 3.48, 1.475], [4.205, 8.115, 9.514], [8.192, 9.387, 4.346], [5.226, 10.675, 7.671], [1.051, 0.603, 2.81], [10.592, 2.924, 3.024], [9.253, 1.028, 0.824], [2.945, 1.947, 0.946], [9.927, 0.358, 6.295], [4.124, 11.333, 2.701], [0.809, 6.577, 7.77], [2.467, 7.349, 4.318], [6.375, 11.293, 5.174], [5.866, 7.526, 7.337], [3.61, 4.953, 10.462], [3.683, 0.7, 5.474], [9.868, 4.72, 6.301], [7.039, 5.035, 6.52], [6.903, 1.047, 2.743], [9.56, 4.158, 10.736], [0.901, 10.676, 5.389], [3.849, 10.236, 11.114], [11.261, 4.262, 8.685], [7.492, 11.271, 9.807], [2.821, 1.094, 8.509], [9.194, 7.908, 8.909], [1.881, 7.843, 11.189], [10.743, 9.122, 2.894], [5.407, 3.539, 8.571], [7.681, 2.646, 6.954], [5.825, 6.974, 3.951], [0.667, 10.87, 0.052], [8.347, 3.58, 4.246], [6.112, 5.387, 0.559], [8.726, 6.515, 3.814], [7.116, 5.981, 9.6], [3.792, 9.585, 5.287], [0.865, 2.497, 6.697], [8.486, 6.357, 0.824], [8.009, 9.484, 7.122], [10.92, 5.501, 1.899], [6.783, 8.357, 11.34], [10.155, 10.387, 8.814], [10.825, 6.512, 10.664], [6.707, 9.888, 2.406], [2.279, 5.329, 2.195], [4.976, 3.201, 5.731], [0.974, 3.485, 10.936], [4.769, 4.257, 2.81], [0.713, 5.177, 4.84], [10.57, 8.577, 6.402], [9.604, 9.762, 0.305], [5.571, 1.909, 11.189]], "Sc": [[0.639, 4.669, 6.789], [8.689, 2.083, 2.519], [9.351, 0.068, 10.476], [2.468, 10.904, 4.155]]}}, "run_times": ["melt and quench on the learned potential PET-MAD-S 1.6 (with VASP's single points, to correct its pressure), 6 runs (100 atoms): 6,988 to 11,383 s each on 4 vCPUs (AMD EPYC).", "r²SCAN+rVV10 relaxation in VASP, 6 runs (100 atoms): 1,806 to 10,450 s each on 16 vCPUs (AMD EPYC).", "r²SCAN response to a field in VASP, 4 runs (100 atoms): 2,657 to 5,786 s each on 16 vCPUs (AMD EPYC, Intel Xeon).", "r²SCAN+rVV10 force constants in VASP, 4 runs (100 atoms): 1,900 to 2,926 s each on 16 vCPUs (AMD EPYC).", "r²SCAN+rVV10 elastic constants in VASP, 6 runs (100 atoms): 2,870 to 4,440 s each on 16 vCPUs (AMD EPYC, Intel Xeon).", "HSE06 levels in VASP, 4 runs (100 atoms): 485 to 2,224 s each on 16 vCPUs (AMD EPYC, Intel Xeon).", "r²SCAN optical spectrum in VASP, 4 runs (100 atoms): 1,687 to 4,332 s each on 16 vCPUs (AMD EPYC)."]}